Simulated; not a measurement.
{"formula": "SrCO3", "space_group": "Pnma", "property": "point defect", "of": {"defect": "Ho on Sr's site"}, "method": {"name": "HSE06 supercell at one k-point, with the atoms held where r²SCAN left them after a search in PBEsol, and corrected for its size, with the 4f electrons of Ho held in the core, as many as Ho³⁺ has", "program": "VASP 6.6.1, with our DFT code for the band gap and the permittivities, and pydefect 0.10.1 for the correction", "known_error": "This sort of defect wasn't checked systematically, but donors' levels deeper than 0.1 eV were 0.3 eV from measured ones on average, and anion vacancies' 0.5 eV; any level at which the 4f shell of Ho gains or loses an electron is missing, and so is any charge that needs one."}, "notes": ["Charges from +1 to −1 were calculated, in a supercell of 80 atoms whose images lie 10.3 Å apart. There, at one mean-value k-point, away from Γ, VASP relaxed eleven defect structures with PBEsol, and then, with r²SCAN, the best at each charge that the defect held. A relaxation stops, often at its first step in the second functional, once it is predicted to gain under 4 meV more in the first or 8 meV in the second, and that gain is counted. One that runs out of steps may have up to 50 meV left. The size correction (after Kumagai and Oba) uses a static permittivity of 6.3 to 7.9 by axis.", "The 4f electrons of Ho are held in the core, so any band edge, level or trapping that they would bring is left out.", "This Ho has its usual valence at a charge of +1, so at −1 the last electrons may be trapped on the host's atoms beside it. Only the nearest neighbours are listed, so longer bonds may be left out.", "The remaining notes are on the crystal's structure and ground state.", "The gap in r²SCAN is typically 20 to 30% too narrow, by our tests."], "caution": "Some of these results are doubtful; see the notes after them.", "structure": {"cell": {"a": 5.987, "b": 5.114, "c": 8.434}, "sites": [["Sr", "4c", 0.2434, 0.25, 0.0837], ["C", "4c", 0.087, 0.25, 0.7416], ["O", "4c", 0.0963, 0.25, 0.5894], ["O", "8d", 0.0876, 0.0321, 0.8183]], "relaxed_in": "r²SCAN", "starting_structure": "a measured one from the Crystallography Open Database"}, "values": {"host_band_gap_eV": 6.44, "stable_charges": [1, -1], "transition_levels": [{"charges": "+1/-1", "above_valence_band_eV": 4.58, "below_conduction_band_eV": 1.87}]}, "ground_state": {"method": "r²SCAN", "program": "our DFT code", "energy_above_hull_meV_per_atom": 0, "magnetic_order": "none"}, "notes_on_the_results": {"notes": ["VASP then ran HSE06 on three of the defect's structures and on the perfect cell, with the atoms held. Those are the states that were stable in r²SCAN or might become so, and the hybrid hasn't tested any other charge. The valence-band top is the perfect cell's highest level, moved by r²SCAN's step from its k-point to the true top, and the gap of 6.4 eV is HSE06's by our DFT code.", "As the Fermi level rises through the gap, the defect's charge goes from +1 to −1. (+1/−1) lies 4.58 eV above the valence-band top and 1.87 eV below the conduction-band bottom. It takes more than one electron at once (negative U), and there the charge 0 lies 0.92 eV higher.", "Counting from the valence-band top, the study from r²SCAN's energies, in the same gap, has (+1/−1) at 4.52 eV.", "At a charge of +1, it has 9 O at 2.34 to 2.59 Å and 3 C at 2.87 to 2.93 Å, where Sr had 9 O at 2.57 to 2.73 Å and 3 C at 3.05 Å. At a charge of −1, it has 9 O at 2.19 to 2.67 Å and 3 C at 2.66 to 3.05 Å, where Sr had 9 O at 2.57 to 2.73 Å and 3 C at 3.05 Å.", "HSE06 often makes so wide a gap too narrow, by a few tenths of an eV or, in the widest, by over 2 eV, so levels may lie further from one edge or both than is given, and one just inside the true gap may be missed."]}, "run_times": {"this_property": ["Our DFT code, r²SCAN single point (20 atoms, 36 k-points): 4 s on 4 vCPUs (AMD EPYC).", "Our DFT code, HSE06 single point with band energies (20 atoms, 24 k-points, bands at 1 k-point): 35 s on 16 vCPUs (Intel Xeon).", "Our DFT code, r²SCAN single point with band energies (20 atoms, 90 k-points, bands at 4 k-points): 10 s on 4 vCPUs (AMD EPYC).", "Our DFT code, r²SCAN DFPT Γ-point phonons, permittivity and Born charges with their ground state (20 atoms, 36 k-points, further k-points of its own for the field's response): 32 s on 16 vCPUs (AMD EPYC).", "pydefect, finite-size charge corrections, 12 runs: 2 to 3 s each on 4 vCPUs, summing to 28 s.", "Its runs, timed or not, include those on the perfect crystal, and the semilocal search for the defect's structures."]}}